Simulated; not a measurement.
{"formula": "SrBi3", "space_group": "Pm-3m", "property": "electric field gradients and quadrupole couplings", "method": {"name": "r²SCAN+rVV10", "program": "dft", "known_error": "In our tests on 74 crystals, 83 quadrupole couplings of various elements lay typically 10% from the measured ones, and within 25% four times in five, though small ones can be far off."}, "notes": ["The gradients are for atoms at rest. Vzz is the tensor's principal value of largest size. A coupling is the size of eQVzz/h, for the isotope's tabulated quadrupole moment Q (Stone, IAEA, INDC(NDS)-0833, 2021, and for Bi arXiv:2503.19488). The gradients are calculated with harder PAW data than usual, which can change the gradients at elements other than Bi by about a tenth.", "Spin–orbit coupling is left out, which can move the gradients at and beside Bi. In our tests it moved some heavy elements' by next to nothing, and Bi's in Bi₂Se₃ by over half."], "values": {"sites": {"Sr": {"Vzz_1e21_V_per_m2": 0.0}, "Bi": {"Vzz_1e21_V_per_m2": 55.5, "asymmetry": 0.0, "Vzz_axis": "along ⟨100⟩", "isotope": "209Bi", "quadrupole_coupling_size_MHz": 567, "highest_NQR_line_MHz": 94.4}}}, "structure": {"cell": {"a": 5.019}, "sites": [["Sr", "1a", 0, 0, 0], ["Bi", "3c", 0, 0.5, 0.5]], "relaxed_in": "r²SCAN+rVV10", "starting_structure": "a calculated one from the Materials Project"}, "ground_state": {"method": "r²SCAN+rVV10", "program": "dft", "energy_above_hull_meV_per_atom": 35, "magnetic_order": "none"}, "notes_on_the_results": {"notes": ["Among the atoms of Bi, Vzz lies along 3 different directions.", "By Löwdin's projections, Bi's p orbital along the axis of Vzz holds 0.92 electrons, and the two across it 1.14 each on average. These counts move charge from anions to cations, so they compare only between sites with like neighbours, and to about 0.03 electron. In our tests such counts followed large changes of a gradient, but not always those of about 10%."]}, "run_times": {"this_property": ["r²SCAN+rVV10 single point with electric field gradients (4 atoms, 8,788 k-points, 800 eV cutoff): 21 s on 16 vCPUs (Intel Xeon).", "r²SCAN+rVV10 single point with electric field gradients (4 atoms, 3,456 k-points, 800 eV cutoff): 23 s on 4 vCPUs (AMD EPYC).", "r²SCAN+rVV10 single point (4 atoms, 13×13×13 k-mesh): 11 s on 4 vCPUs (AMD EPYC).", "Together these used 7.9 vCPU-minutes."]}}